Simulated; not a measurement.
{"formula": "BaB4O7", "space_group": "Pnma", "property": "pair of antisites", "of": {"defect": "B and Ba on each other's sites", "charge": 0}, "method": {"name": "r²SCAN supercell, relaxed in a fixed cell", "program": "dft", "known_error": "It wasn't checked against measurement; in our tests larger cells changed it by up to 0.52 eV, and may change it by more where the two atoms aren't neighbours or leave their sites."}, "notes": ["Only the neutral defect was calculated, though in a crystal with a gap a charged one may cost less.", "An element's sites are numbered in the order in which the structure lists them.", "The remaining notes are on the crystal's structure and ground state.", "The measured crystal that matches it was made under high pressure, and may be only metastable at normal pressure.", "The gap in r²SCAN is typically 20 to 30% too narrow, by our tests."], "values": {"energy_to_exchange_two_nearby_atoms_eV": null}, "structure": {"cell": {"a": 9.014, "b": 10.997, "c": 4.306}, "sites": [["Ba", "4c", 0.1473, 0.25, 0.2297], ["B", "8d", 0.0894, 0.6264, 0.2062], ["B", "8d", 0.1578, 0.0005, 0.7216], ["O", "4c", 0.3665, 0.25, 0.7861], ["O", "8d", 0.0634, 0.1045, 0.7041], ["O", "8d", 0.1089, 0.6059, 0.8748], ["O", "8d", 0.1957, 0.538, 0.3777]], "relaxed_in": "r²SCAN", "starting_structure": "a measured one from the Crystallography Open Database"}, "ground_state": {"method": "r²SCAN", "program": "dft", "energy_above_hull_meV_per_atom": 0, "magnetic_order": "none"}, "notes_on_the_results": {"notes": ["Its energy isn't settled. Of the 20 atoms over 5.0 Å away, it moves 1 by more than the 0.5 Å that is allowed. The largest such move is O's 0.57 Å, so the supercell may be too small for it, or the crystal unstable. In a supercell of 96 atoms that repeats every 8.6 Å, the calculation gave 6.70 eV for the exchange of B1–Ba (3.54 Å). A lone swap's energy in this crystal may be very different, so nothing here counts as a value. A learned potential (PET-OMat) gave DFT its first guess. B1–Ba (3.51 Å) and B1–Ba (3.15 Å) don't count, since on relaxing one of the two atoms goes back to its own site."]}, "run_times": {"this_property": ["The learned potential PET-OMat, relaxations of a supercell with an antisite pair (96 atoms, 7 defect positions): 3.3 min on 16 vCPUs (Intel Xeon).", "r²SCAN relaxation in a fixed cell, 4 runs (96 atoms, 8 k-points): from 33 s (7 steps) to 2.3 min (26 steps) on 16 vCPUs, summing to 5.1 min.", "r²SCAN single point, 8 runs: from 12 s (48 atoms, 48 k-points) to 35 s (96 atoms, 8 k-points, spin-polarised) on 16 vCPUs (AMD EPYC), summing to 3.6 min.", "r²SCAN single point (48 atoms, 16 k-points): 16 s on 4 vCPUs (AMD EPYC).", "Together these used 3.2 vCPU-hours.", "Its runs, timed or not, include those on the perfect crystal."]}}